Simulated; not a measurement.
{"formula": "HoMnO3", "space_group": "P6_3cm", "property": "relaxed structure and ground state", "method": {"name": "MS2", "program": "VASP 6.6.1", "in_general": "The crystal is relaxed with density functional theory in VASP, a plane-wave PAW code, using MS2, a meta-GGA functional, with spin. DFT starts from a learned potential's guess (PET-MAD or PET-OMat) where that lies near the starting structure, and from the starting structure too where the guess goes far. A few collinear magnetic orders are tried wherever a moment survives, and the relaxation keeps the starting symmetry unless such an order lowers it. All this is at 0 K, for perfectly ordered crystals, without zero-point energy, spin–orbit coupling, a Hubbard U or long-range dispersion forces. VASP gives the energies, forces and stresses, and our own optimiser moves the atoms and the cell, with the stress corrected for the finite cutoff. In our tests, runs on one structure settled in states up to 0.17 eV per atom apart, and volumes were up to 8% too small.", "caveats": ["Holding 4f in the core can leave false steps in formation energy against La and Lu, which keep it in the valence. We haven't measured them in MS2. A frozen 4f shell overstates the lanthanides' contraction. In our r²SCAN tests against measured cells, insulators' volumes were typically 2% too large with Pr or Nd and 1 to 2% too small with Dy to Tm, against 0.5% too large with Y, La or Lu.", "Our PAW files hold the 4f electrons of Ho in the core, as those of a trivalent ion, so its 4f moments and levels are left out unless a method treats that shell by name."]}, "notes": ["Ho is calculated as trivalent, with its 4f electrons held in the core, so their moment and levels are left out.", "Holding 4f in the core can leave false steps in formation energy against La and Lu, which keep it in the valence. We haven't measured them in MS2. A frozen 4f shell overstates the lanthanides' contraction. In our r²SCAN tests against measured cells, insulators' volumes were typically 2% too large with Pr or Nd and 1 to 2% too small with Dy to Tm, against 0.5% too large with Y, La or Lu."], "values": {"volume_Å3_per_atom": 12.06, "density_g_per_cm3": 7.38, "formation_energy_eV_per_atom": -2.858, "band_gap_eV": 1.1, "least_direct_gap_eV": 1.1, "magnetic_order_without_4f_moments": "antiferromagnetic", "net_spin_moment_without_4f_moments_μB_per_formula_unit": 0.0, "largest_atomic_spin_moment_without_4f_moments_μB": 3.08}, "structure": {"cell": {"a": 6.053, "c": 11.403}, "sites": [["Ho", "2a", 0, 0, 0], ["Ho", "4b", "1/3", "2/3", 0.0484], ["Mn", "6c", 0.3338, 0, 0.2777], ["O", "2a", 0, 0, 0.3011], ["O", "4b", "1/3", "2/3", 0.2577], ["O", "6c", 0.3048, 0, 0.1142], ["O", "6c", 0.3612, 0, 0.4407]], "relaxed_in": "MS2", "starting_structure": "a measured one from the Crystallography Open Database", "before_relaxation": {"space_group": "P6_3cm", "cell": {"a": 6.141, "c": 11.412}, "sites": [["Ho", "2a", 0, 0, 0], ["Ho", "4b", "1/3", "2/3", 0.0425], ["Mn", "6c", 0.3224, 0, 0.2731], ["O", "2a", 0, 0, 0.2968], ["O", "4b", "1/3", "2/3", 0.2561], ["O", "6c", 0.3054, 0, 0.1131], ["O", "6c", 0.3567, 0, 0.4405]]}}, "measured": ["Measured at an unlisted temperature: a = 6.141 Å and c = 11.412 Å (Muñoz et al., Chemistry of Materials 13, 1497, 2001; COD 4002323). The relaxed volume is 2.9% smaller. In the measured cell, the relaxed fractional coordinates put every atom within 0.08 Å of its measured place."], "notes_on_the_results": {"notes": ["Relaxed HoMnO₃: space group P6_3cm, 30 atoms in the primitive cell, 12.06 Å³ per atom, 7.38 g/cm³", "Neighbours: Ho1 and Ho2 have 7 O at 2.24 to 2.39 Å. Mn has 5 O (2 at 1.87, 2 at 2.03 and 1 at 2.04 Å) [MnO₅ trigonal bipyramid]. O1 and O2 have 3 Mn at 2.03 to 2.04 Å and 1 Ho at 2.27 to 2.39 Å. O3 and O4 have 1 Mn at 1.87 Å and 3 Ho at 2.24 to 2.30 Å. The shortest Ho–Mn distance is 3.24 Å, Mn–Mn 3.49 Å and Ho–Ho 3.49 Å.", "Formation energy: −2.858 eV per atom, from hcp Ho (space group P6_3/mmc), antiferromagnetic distorted δ-Mn (space group I4/mmm, not its usual form) and O₂ molecules.", "Magnetism: undecided, since the lowest states are too close to rank with confidence. One has a net moment of 1.3 μB per formula unit, and the results here are for another, which is antiferromagnetic, with no net moment. Spins are opposed in 2/3 of the Mn–Mn pairs at 3.49 Å. The moments within atomic spheres, whose radii are about 0.4 of each atom's shortest bond and so grow with it, are Mn ±3.08 and ±3.00; O4 ±0.04 μB. Ho's 4f moment is left out, since its 4f electrons are held in the core.", "This is the lowest state found from 12 collinear starts. On the structure relaxed from parallel spins, rougher runs with fewer k-points give the states these energies in meV per Mn, by the share of Mn–Mn pairs that are opposed: this order (2/3 at 3.52 Å and 5/9 at 6.03 Å), −82; 2/3 at 3.52 Å and 4/9 at 6.03 Å, −82; 2/3 at 3.52 Å and 1/3 at 6.03 Å, −78; 2/3 at 3.52 Å and 2/3 at 6.03 Å, −78; parallel, 0. With each relaxed and with the full k-points, this state lies 88 meV per Mn below parallel spins. The list leaves out further states, from −53 up. In the list, the state at 0 is a metal.", "Band gap (MS2): 1.10 eV, direct, at A. The valence bands are as high at Γ, to within 0.01 eV."]}, "run_times": {"this_calculation": ["The learned potential PET-OMat, first guess at the structure, which DFT may not use (30 atoms): 8 s on 4 vCPUs (AMD EPYC).", "VASP, MS2 single point (30 atoms, 18 k-points, spin-polarised, light settings): 19 min on 4 vCPUs (AMD EPYC).", "VASP, MS2 single point, 18 runs (spin-polarised): from 10 min (30 atoms, 75 k-points, light settings) to 83 min (60 atoms, 54 k-points, light settings) on 16 vCPUs, summing to 9.8 h.", "VASP, MS2 single point (30 atoms, 108 k-points, spin-polarised): 30 min on 32 vCPUs (AMD EPYC).", "The learned potential PET-OMat, finite-difference Hessian to precondition DFT's relaxation, 4 runs: from 9 s (30 atoms) to 19 s (60 atoms) on 4 vCPUs (AMD EPYC), summing to 60 s.", "VASP, MS2 relaxation, 2 runs (30 atoms, spin-polarised): 55 min (75 k-points, 3 steps) and 63 min (18 k-points, 4 steps) on 16 vCPUs (AMD EPYC).", "VASP, MS2 relaxation, 2 runs (spin-polarised): 23 min (30 atoms, 18 k-points, 4 steps) and 71 min (60 atoms, 12 k-points, 5 steps) on 32 vCPUs (AMD EPYC).", "VASP, MS2 single point with band energies (30 atoms, 108 k-points, bands at 181 k-points, spin-polarised): 2.6 h on 32 vCPUs (AMD EPYC).", "Together these used 339 vCPU-hours."]}}